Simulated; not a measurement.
{"formula": "Sr2Bi2Ti2OF2", "space_group": "I4/mmm", "property": "vacancy", "of": {"defect": "Bi vacancy", "charge": 0}, "method": {"name": "r²SCAN supercell, relaxed in a fixed cell", "program": "dft", "known_error": "In 25 pure metals the vacancy's energy was 0.3 eV from the measured one on average and up to 1.1 eV off; no alloy or metallic compound was checked, and of magnetic compounds only two oxides, whose O vacancies were 0.3 and 0.9 eV too high."}, "notes": ["It is in an antiferromagnetic supercell of 72 atoms that repeats every 11.7 Å.", "In the compound the chemical potential of Bi is at most its element's, and wherever it is lower, the vacancy costs less by as much.", "The values leave out spin–orbit coupling.", "The remaining notes are on the crystal's structure and ground state.", "Without a U, r²SCAN can turn an insulating oxide or halide with moments into a metal.", "r²SCAN can give a metal moments that are too large, or that the real one lacks, and can choose the wrong order."], "caution": "The crystal's structure or ground state is in some doubt; see the notes after the results.", "values": {"formation_energy_with_its_atom_put_in_its_element_eV": 2.3, "the_same_with_no_atom_moved_eV": 2.54, "element_as": "rhombohedral Bi (space group R-3m)", "change_of_net_moment_muB": 0.1}, "structure": {"cell": {"a": 4.135, "c": 21.483}, "sites": [["Sr", "4e", 0, 0, 0.1856], ["Bi", "4e", 0, 0, 0.4022], ["Ti", "4c", 0, 0.5, 0], ["O", "2a", 0, 0, 0], ["F", "4d", 0, 0.5, 0.25]], "relaxed_in": "r²SCAN", "starting_structure": "a calculated one from the Materials Project"}, "ground_state": {"method": "r²SCAN", "program": "dft", "energy_above_hull_meV_per_atom": 0, "magnetic_order": "antiferromagnetic"}, "notes_on_the_results": {"notes": ["A magnetic order or a slight distortion makes its Bi atoms unlike, and this is the cheapest that was calculated.", "Relaxing moves the nearest atoms: 4 Ti by 0.06 Å outwards on average.", "A learned potential (PET-OMat) gave DFT its first guesses, and found no other low minimum by pushing the atoms around this vacancy. Also relaxed: another Bi, at the same energy (its largest move is Bi's 0.11 Å).", "The remaining notes are on the crystal's structure and ground state.", "In its magnetic order, a distortion strains the crystal by up to 0.8% and shifts atoms by up to 0.06 Å, which is averaged out in the structure that is given.", "Spin–orbit coupling takes the ground state's density of states at the Fermi level from 0.06 to 0.01 per eV per atom."]}, "run_times": {"this_property": ["The learned potential PET-OMat, relaxations of a supercell with a vacancy (71 atoms, 2 defect positions): 68 s on 16 vCPUs (AMD EPYC).", "r²SCAN relaxation in a fixed cell, 3 runs (18 k-points, spin-polarised): from 3.8 min (72 atoms, 5 steps) to 5.1 min (71 atoms, 6 steps) on 16 vCPUs (AMD EPYC), summing to 13 min.", "r²SCAN single point, 4 runs (spin-polarised): from 36 s (18 atoms, 72 k-points) to 3.1 min (71 atoms, 18 k-points) on 16 vCPUs (AMD EPYC), summing to 8.9 min.", "r²SCAN single point, 2 runs (71 atoms, 120 k-points, spin-polarised): 9.6 to 22 min each on 32 vCPUs.", "Together these used 23 vCPU-hours.", "Its runs, timed or not, include those on the perfect crystal, but not any shared ones behind its element's energy."]}}